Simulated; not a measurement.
{"material": "amorphous SiO₂/largely crystalline HfO₂ with an oxide layer of 75% Pr and 25% Ba", "family": "dipole layers between amorphous silica and largely crystalline hafnia", "design": {"dopant": "Ba", "codopant": "Pr", "share": 75}, "added_cations_1e14_per_cm2": {"Ba": 1.81, "Pr": 5.44}, "method": "Learned potentials made this structure. NEP89 quenched the two films, and PET-MAD relaxed them, and then, with every mass set to 25 u, melted the middle of the stack at 5000 K, held it at 3200 K for 4.5 ps, cooled it to 1400 K in 9 ps and then to 100 K, and relaxed it. r²SCAN in our DFT code at 500 eV (PAW, Γ point, dipole correction) then relaxed it for up to 12 steps, towards 0.12 eV/Å. Atoms tagged 0 stayed where the potentials put them, and those tagged 2 moved as one body. The undoped stacks' and crystalline oxides' values were calculated beforehand in our DFT code, with the same PAW files. A threshold shift is the vacuum step of a blank, which is the same stack with a layer of HfO₂, less this stack's. The learned potential is poor for open 4f shells, so it melted La in place of Pr, and only the DFT relaxation tells the two apart. There Pr is trivalent, with its 4f electrons held in the core, so their levels are left out of the gap.", "check_against_measurements": "This method missed its check: for six elements, differences between mean shifts were 0.32 V off, where 0.25 was allowed and predicting no change gives 0.44. That supports a large change's direction, and not its size. The other quantities are unchecked. No measured shift was compared for Ba. No measured shift was compared for Pr.", "limits": "There is no silicon channel, gate metal or fixed charge, and the layer was put at the interface by hand. The potentials have no explicit long-range electrostatics. PET-MAD's energies favour large dipoles more than r²SCAN's do, so it probably exaggerates differences between layers. The slab's free faces can set its gap. The melt's height is fixed by an assumed volume for each oxide, which the added thickness mostly repeats.", "note": "This is one small glass. Its step scatters from glass to glass by 0.6 to 1.2 V, depending on the layer, so only the mean of many is a prediction. A state's shares are as our DFT code divides it among the atoms, and another division would give other shares.", "caution": "Some of these results are doubtful; see the notes after them.", "zero_of_the_shifts": "The blank only adds HfO₂ to HfO₂, which should shift nothing, yet its vacuum step lies 0.26 ± 0.05 V from that of the stack with no layer, for an unknown cause. So the zero of these shifts is unsure by about that much, and those from the blank were mostly more negative than the measured ones.", "threshold_shift_of_all_cells_V": {"mean": -0.905, "standard_error": 0.081, "cells": 128, "mean_from_the_stack_with_no_layer": -0.641}, "r2SCAN": {"vacuum_step_hafnia_less_silica_eV": -0.813, "slab_gap_eV": 4.121, "highest_filled_state_shares": {"Si": 0.01, "O": 0.94, "Hf": 0.03, "Pr": 0.02, "Ba": 0.01}, "lowest_empty_state_shares": {"Si": 0.0, "O": 0.42, "Hf": 0.38, "Pr": 0.2, "Ba": 0.0}, "threshold_shift_V": -1.208, "largest_force_left_eV_per_angstrom": 0.074, "dopants": {"Ba": {"effective_coordination_number": 4.78, "oxygen_bond_angstrom": 2.694, "share_of_its_oxygens_on_Si": 0.7, "share_of_its_oxygens_on_Hf": 0.5}, "Pr": {"effective_coordination_number": 5.9, "oxygen_bond_angstrom": 2.433, "share_of_its_oxygens_on_Si": 0.19, "share_of_its_oxygens_on_Hf": 0.81}}, "Si_O_Si_bridges": 43, "oxygens_on_one_Si": 10, "O_O_bonds": 0}, "structure_from_the_learned_potentials": {"cell_angstrom": [10.5, 10.5, 29.0], "elements": "Si O O Si O O Si O O O O O O O O O O O Si Si O Si O O O O Si Si O O Si O O Si Si O Si O Si Si O O O O Si Si O O O O O O O Si Si O O O Si Si Si O O Si O O O Si O O O Si O Hf Hf O Hf O O O Hf O O Hf O O O O O O Hf Hf Hf O O O O Hf O Hf Hf O O Hf Hf O O Hf O Hf Hf O Hf O Hf O Hf O O O O O Hf O O Hf O O O Hf O O O O O O O O O O O Hf O Hf O O Pr Pr O Pr O O O Pr Pr O Ba O O Ba Pr O O", "tags": "1101100101110010011011110110010001000101000001111001001000110110100010101112221221122122211212112222111212211222211211112211221211212112212211121111111111111111111", "positions_angstrom": [[5.405, 9.873, 10.72], [3.642, 6.68, 9.607], [6.627, 9.704, 5.193], [1.355, 0.635, 11.209], [9.541, 6.085, 11.116], [6.718, 4.893, 7.386], [4.509, 2.993, 8.1], [5.895, 2.916, 8.975], [7.6, 8.615, 7.484], [2.55, 10.358, 12.064], [7.315, 4.681, 12.831], [6.76, 9.864, 9.749], [5.556, 5.339, 5.049], [1.045, 4.351, 5.71], [4.125, 9.965, 9.705], [8.348, 3.036, 8.05], [1.243, 9.675, 5.323], [7.474, 4.695, 9.975], [0.251, 6.038, 9.899], [0.204, 8.68, 6.1], [5.212, 8.363, 11.225], [6.145, 5.771, 13.01], [2.848, 7.609, 11.944], [0.863, 7.526, 9.856], [4.457, 6.346, 7.169], [5.1, 5.397, 14.173], [4.177, 7.119, 11.097], [7.862, 9.688, 6.269], [9.864, 2.401, 6.013], [9.554, 5.925, 8.76], [4.021, 10.445, 8.209], [7.293, 3.114, 5.601], [2.915, 6.08, 5.076], [0.78, 3.155, 9.716], [3.371, 5.82, 8.232], [4.822, 3.277, 6.52], [7.117, 3.914, 8.63], [7.09, 7.158, 13.35], [1.555, 5.878, 5.966], [8.379, 6.014, 9.92], [3.652, 4.265, 8.649], [3.831, 10.454, 5.089], [1.917, 5.953, 7.547], [3.85, 1.557, 8.298], [6.113, 4.17, 6.048], [2.611, 8.901, 12.939], [7.407, 7.271, 9.738], [3.285, 3.714, 16.582], [5.626, 0.542, 11.754], [1.891, 1.73, 5.942], [5.171, 9.845, 7.227], [1.794, 2.081, 10.538], [8.015, 0.734, 6.758], [0.844, 2.901, 6.446], [7.866, 8.227, 14.387], [9.223, 9.119, 5.591], [2.683, 10.059, 7.374], [0.941, 3.118, 8.06], [0.251, 8.932, 9.295], [7.712, 8.731, 9.1], [2.395, 0.167, 5.887], [5.122, 5.956, 11.724], [8.882, 7.208, 15.241], [8.362, 2.306, 6.579], [1.018, 10.165, 9.949], [4.749, 7.971, 5.17], [0.517, 7.113, 5.708], [4.431, 6.442, 5.555], [9.179, 9.152, 9.669], [0.293, 8.938, 7.707], [9.84, 2.899, 10.292], [5.069, 9.499, 5.628], [10.068, 7.276, 20.28], [7.66, 2.874, 15.778], [9.235, 0.378, 17.212], [3.645, 9.099, 22.131], [4.762, 7.35, 22.42], [6.127, 0.348, 23.893], [4.561, 6.784, 16.289], [3.643, 5.604, 22.132], [4.76, 0.349, 22.418], [7.022, 4.747, 16.416], [8.042, 2.023, 17.53], [7.426, 9.093, 23.521], [3.645, 2.101, 22.13], [9.421, 8.829, 17.882], [8.895, 5.596, 22.132], [6.171, 2.093, 21.934], [8.57, 0.343, 23.943], [4.655, 5.359, 18.293], [5.041, 4.676, 15.994], [2.177, 9.098, 23.525], [0.532, 5.573, 19.528], [3.321, 3.851, 23.944], [10.135, 5.66, 17.736], [4.912, 3.872, 20.326], [8.57, 3.842, 23.942], [4.759, 3.852, 22.418], [8.574, 7.345, 23.949], [7.422, 2.093, 23.518], [3.699, 3.373, 18.642], [0.292, 9.934, 16.146], [0.2, 1.595, 17.828], [2.174, 2.1, 23.52], [3.792, 7.255, 18.132], [0.878, 3.85, 23.894], [8.896, 9.093, 22.131], [9.101, 8.993, 19.807], [7.466, 4.81, 19.14], [10.014, 7.345, 22.423], [10.01, 3.845, 22.419], [0.925, 9.088, 21.941], [7.425, 5.594, 23.521], [10.114, 0.34, 20.218], [5.929, 9.221, 19.7], [3.326, 7.352, 23.951], [0.758, 2.13, 19.738], [9.28, 3.734, 14.994], [5.279, 2.506, 17.984], [5.098, 0.374, 20.313], [6.173, 9.091, 21.937], [6.133, 7.345, 23.894], [4.757, 8.852, 15.713], [1.655, 3.968, 18.847], [6.128, 3.848, 23.892], [2.174, 5.6, 23.524], [2.621, 1.658, 19.109], [0.921, 2.093, 21.936], [1.397, 1.512, 14.91], [10.491, 0.122, 14.242], [6.172, 5.595, 21.936], [1.95, 6.732, 18.62], [0.922, 5.594, 21.938], [10.134, 3.776, 20.294], [0.111, 0.755, 12.247], [3.32, 0.351, 23.943], [8.894, 2.092, 22.128], [5.127, 8.853, 17.924], [0.883, 7.344, 23.899], [0.879, 0.35, 23.893], [7.412, 7.687, 19.629], [5.945, 5.599, 19.911], [4.768, 7.395, 20.122], [10.01, 0.344, 22.419], [4.339, 0.267, 15.86], [5.828, 2.9, 15.081], [8.033, 6.52, 17.503], [0.859, 3.748, 16.196], [8.874, 1.023, 15.32], [9.379, 5.514, 13.584], [8.813, 9.329, 13.694], [3.909, 8.968, 13.893], [2.81, 8.614, 16.799], [2.406, 0.482, 16.931], [6.812, 2.171, 19.564], [1.205, 4.762, 10.082], [4.163, 1.554, 13.671], [7.606, 10.319, 19.168], [6.767, 8.778, 15.443], [8.161, 1.449, 11.269], [0.752, 7.56, 16.264], [1.241, 8.908, 13.814], [0.849, 5.636, 14.984]]}, "structure_after_r2SCAN": {"cell_angstrom": [10.5, 10.5, 29.0], "elements": "Si O O Si O O Si O O O O O O O O O O O Si Si O Si O O O O Si Si O O Si O O Si Si O Si O Si Si O O O O Si Si O O O O O O O Si Si O O O Si Si Si O O Si O O O Si O O O Si O Hf Hf O Hf O O O Hf O O Hf O O O O O O Hf Hf Hf O O O O Hf O Hf Hf O O Hf Hf O O Hf O Hf Hf O Hf O Hf O Hf O O O O O Hf O O Hf O O O Hf O O O O O O O O O O O Hf O Hf O O Pr Pr O Pr O O O Pr Pr O Ba O O Ba Pr O O", "tags": "1101100101110010011011110110010001000101000001111001001000110110100010101112221221122122211212112222111212211222211211112211221211212112212211121111111111111111111", "positions_angstrom": [[5.379, 9.832, 10.728], [3.614, 6.714, 9.561], [6.627, 9.704, 5.193], [1.182, 0.614, 11.181], [9.5, 6.075, 11.122], [6.718, 4.893, 7.386], [4.509, 2.993, 8.1], [5.893, 2.919, 8.977], [7.6, 8.615, 7.484], [2.359, 10.274, 12.004], [7.157, 4.349, 12.632], [6.716, 9.838, 9.75], [5.556, 5.339, 5.049], [1.045, 4.351, 5.71], [4.107, 9.94, 9.699], [8.348, 3.036, 8.05], [1.243, 9.675, 5.323], [7.469, 4.696, 9.967], [0.226, 6.041, 9.913], [0.204, 8.68, 6.1], [5.158, 8.326, 11.255], [6.043, 5.496, 12.85], [2.77, 7.505, 11.877], [0.843, 7.525, 9.868], [4.457, 6.346, 7.169], [4.966, 5.135, 13.982], [4.135, 7.078, 11.065], [7.862, 9.688, 6.269], [9.864, 2.401, 6.013], [9.535, 5.95, 8.762], [4.021, 10.445, 8.209], [7.293, 3.114, 5.601], [2.915, 6.08, 5.076], [0.713, 3.163, 9.72], [3.371, 5.82, 8.232], [4.822, 3.277, 6.52], [7.117, 3.914, 8.63], [7.048, 6.818, 13.227], [1.555, 5.878, 5.966], [8.351, 6.03, 9.907], [3.652, 4.265, 8.649], [3.831, 10.454, 5.089], [1.917, 5.953, 7.547], [3.85, 1.557, 8.298], [6.113, 4.17, 6.048], [2.436, 8.799, 12.832], [7.334, 7.242, 9.71], [3.094, 3.444, 16.348], [5.561, 0.502, 11.771], [1.891, 1.73, 5.942], [5.171, 9.845, 7.227], [1.677, 2.07, 10.57], [8.015, 0.734, 6.758], [0.844, 2.901, 6.446], [7.72, 7.948, 14.271], [9.223, 9.119, 5.591], [2.683, 10.059, 7.374], [0.941, 3.118, 8.06], [0.204, 8.912, 9.289], [7.67, 8.716, 9.107], [2.395, 0.167, 5.887], [5.059, 5.846, 11.578], [8.735, 6.953, 15.152], [8.362, 2.306, 6.579], [0.924, 10.201, 9.874], [4.749, 7.971, 5.17], [0.517, 7.113, 5.708], [4.431, 6.442, 5.555], [9.143, 9.053, 9.67], [0.293, 8.938, 7.707], [9.766, 2.974, 10.306], [5.069, 9.499, 5.628], [9.872, 6.956, 20.083], [7.483, 2.634, 15.691], [9.013, 0.096, 17.087], [3.442, 8.78, 21.93], [4.56, 7.032, 22.219], [5.925, 0.029, 23.691], [4.321, 6.516, 16.086], [3.441, 5.285, 21.931], [4.557, 0.03, 22.216], [6.84, 4.531, 16.24], [7.899, 1.769, 17.438], [7.223, 8.774, 23.32], [3.442, 1.783, 21.929], [9.245, 8.476, 17.718], [8.693, 5.278, 21.931], [5.969, 1.775, 21.733], [8.367, 0.024, 23.742], [4.466, 5.074, 18.084], [4.868, 4.438, 15.814], [1.975, 8.779, 23.324], [0.342, 5.261, 19.346], [3.118, 3.532, 23.743], [9.936, 5.354, 17.559], [4.699, 3.551, 20.113], [8.367, 3.523, 23.741], [4.557, 3.533, 22.217], [8.372, 7.026, 23.748], [7.22, 1.774, 23.317], [3.524, 3.082, 18.397], [0.064, 9.653, 15.999], [0.006, 1.324, 17.65], [1.972, 1.781, 23.319], [3.593, 6.96, 17.943], [0.676, 3.531, 23.693], [8.694, 8.774, 21.93], [8.916, 8.681, 19.632], [7.26, 4.492, 18.974], [9.811, 7.026, 22.222], [9.807, 3.526, 22.218], [0.723, 8.769, 21.74], [7.222, 5.275, 23.32], [9.919, 0.026, 20.007], [5.746, 8.901, 19.518], [3.124, 7.033, 23.75], [0.587, 1.834, 19.538], [9.086, 3.419, 14.798], [5.134, 2.309, 17.71], [4.906, 0.062, 20.1], [5.971, 8.772, 21.736], [5.93, 7.026, 23.693], [4.576, 8.648, 15.601], [1.473, 3.667, 18.643], [5.926, 3.529, 23.691], [1.972, 5.281, 23.323], [2.449, 1.363, 18.876], [0.719, 1.774, 21.735], [1.181, 1.28, 14.833], [10.255, -0.125, 14.109], [5.97, 5.276, 21.735], [1.737, 6.432, 18.403], [0.72, 5.275, 21.737], [9.958, 3.466, 20.095], [-0.089, 0.694, 12.188], [3.118, 0.032, 23.741], [8.692, 1.774, 21.927], [4.991, 8.503, 17.739], [0.681, 7.026, 23.698], [0.676, 0.031, 23.692], [7.218, 7.364, 19.466], [5.738, 5.286, 19.716], [4.56, 7.09, 19.935], [9.808, 0.025, 22.218], [4.2, 0.041, 15.838], [5.704, 2.658, 14.898], [7.857, 6.254, 17.381], [0.678, 3.464, 16.052], [8.632, 0.747, 15.208], [9.243, 5.305, 13.512], [8.653, 9.05, 13.579], [3.711, 8.909, 13.806], [2.624, 8.368, 16.68], [2.144, 0.189, 16.769], [6.563, 1.838, 19.375], [1.178, 4.764, 10.076], [3.937, 1.37, 13.65], [7.418, 10.006, 18.96], [6.577, 8.477, 15.282], [7.858, 1.921, 11.518], [0.555, 7.28, 16.197], [1.042, 8.727, 13.652], [0.666, 5.388, 14.842]]}, "notes_on_the_results": {"known_limit": "Where our DFT code holds a lanthanide's 4f shell in the core, it uses pslibrary's PAW files with an added f projector. That projector was set by agreement with VASP, so a repeat in VASP isn't wholly independent. "}, "run_times": ["melt and quench of 2 cells with the learned potential PET-MAD, 64 runs (163 atoms): 4,009 to 5,451 s each on 4 vCPUs (AMD EPYC).", "r²SCAN relaxation in our DFT code, 128 runs (163 atoms): 138 to 1,197 s each on 16 vCPUs (AMD EPYC, Intel Xeon).", "HSE06 single point in our DFT code, 4 runs (163 atoms): 580 to 788 s each on 16 vCPUs (AMD EPYC)."]}